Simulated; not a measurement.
{"formula": "LaO", "space_group": "I-43m", "property": "magnetic ground state among collinear orders", "method": {"name": "r²SCAN+rVV10", "program": "dft", "known_error": "On oxides and halides that come out as metals without a U in our tests, it told rightly whether a magnet has a net moment or is an antiferromagnet in 25 of 44, and gave moments to 32 of 38 that have no magnetic order. Its competing phases and elements may have used any of our builds. Put on one zero, their energies agreed within 0.13 meV per atom in nine of ten, but about one magnetic run in fifty ended in another state."}, "notes": ["The moments are spins alone, and a site's is that within a sphere whose radius is about 0.4 of its atom's shortest bond.", "Without a U, r²SCAN+rVV10 can turn an insulating oxide or halide with moments into a metal.", "r²SCAN+rVV10 can give a metal moments that are too large, or that the real one lacks, and can choose the wrong order."], "caution": "Some of these results are doubtful; see the notes after them.", "structure": {"cell": {"a": 7.449}, "sites": [["La", "8c", 0.1767, 0.1767, 0.1767], ["O", "8c", 0.3578, 0.3578, 0.3578]], "relaxed_in": "r²SCAN+rVV10", "starting_structure": "a calculated one from the Alexandria database"}, "values": {"magnetic_order": "antiferromagnetic", "kind_of_order_is_decided_in_this_method": false, "net_moment_μB_per_formula_unit": 0.0, "site_moments_μB": {"La": [0.02, -0.02], "O": [0.03, -0.03]}, "list_of_orders": [{"order": "the ground state's order (spins opposed in none of the La–La pairs at 3.72 Å and all at 4.03 Å)", "energy_meV_per_magnetic_atom": -10.0}, {"order": "spins opposed in all of the La–La pairs at 3.72 Å and none at 4.03 Å", "energy_meV_per_magnetic_atom": -6.5}, {"order": "parallel spins", "energy_meV_per_magnetic_atom": 0}]}, "ground_state": {"method": "r²SCAN+rVV10", "program": "dft", "energy_above_hull_meV_per_atom": 111}, "notes_on_the_results": {"notes": ["By their coarse meshes of k-points, the list's energies can be several meV off.", "The crystal lies 111 meV per atom above another structure of this formula, one from the Materials Project in space group Fm-3m.", "The magnetic order is undecided, since the lowest states are too close to rank with confidence. One of them has a net moment of 0.5 μB per formula unit, and the values are for another. Spins are parallel out to 3.72 Å, and opposed in all of the La–La pairs at 4.03 Å and in none at 5.49 Å. Each spin is spread over several atoms or lies between them. The spin density's absolute value adds up to 0.33 μB per formula unit, and the moments within atomic spheres, without their signs, to 0.04. The state that counts as parallel spins has a net moment of 0.51 μB per formula unit.", "This is the lowest state found from 12 collinear starts. The list's distances and energies, per La, are from rougher runs with fewer k-points, on the structure relaxed from parallel spins. With the full k-points, and relaxed only where that promised a gain, this state lies 11.8 meV per La below parallel spins. Relaxing this order promised next to no gain, so its structure is the one to which the parallel start relaxed. Most of the moment lies outside the spheres of the atoms that count as magnetic, so these energies aren't couplings between those atoms' spins. The list leaves out the starts that lost their opposed spins, or that were compared only on other k-points."]}}